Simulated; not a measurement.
{"formula": "Li4GaIrO6", "space_group": "C2", "property": "Mössbauer parameters", "of": {"nucleus": "193Ir"}, "method": {"name": "r²SCAN", "program": "dft", "known_error": "These runs use the DFT code's usual PAW data, as the ground state did."}, "notes": ["The hyperfine field rests on the calculated magnetic order, leaves out its orbital and dipolar parts, which can be as large, and isn't given as a value. It has hardly been tested at this nucleus, and may be several times off.", "Spin–orbit coupling is left out, which can move the gradients at and beside Ir. In our tests it moved some heavy elements' by next to nothing, and Bi's in Bi₂Se₃ by over half.", "The gradients are those of the magnetic state, whose order, uneven filling of the orbitals or slight distortion can give a site a gradient or an asymmetry that the structure's symmetry forbids.", "The gradient at Ir depends on how its open d shell is filled, which spin–orbit coupling, left out here, can change. In our tests on four salts of Fe with nearly degenerate d orbitals, the splittings were mostly 1.6 to 3 times too large.", "The remaining notes are on the crystal's structure and ground state.", "The ground state's two gaps alone don't show whether spin–orbit coupling has inverted the bands.", "The magnetic orders were compared without spin–orbit coupling, which is strong on Ir, and can change which is lowest.", "r²SCAN can choose the wrong magnetic order, or give one to a crystal that really has none."], "caution": "The crystal's structure or ground state is in some doubt; see the notes after the results.", "values": {"sites": {"Ir": {"isomer_shift_mm_per_s": 0.0, "quadrupole_splitting_mm_per_s": 2.91, "Vzz_1e21_V_per_m2": 18.9, "asymmetry": 0.07, "Vzz_axis": "towards a neighbouring O", "contact_hyperfine_field_T": null}}}, "structure": {"cell": {"a": 5.06, "b": 8.864, "c": 5.049, "beta": 109.32}, "sites": [["Li", "2a", 0, 0, 0], ["Li", "2a", 0, 0.3209, 0], ["Li", "2a", 0, 0.6687, 0], ["Li", "2b", 0, 0.1681, 0.5], ["Ga", "2b", 0, 0.8289, 0.5], ["Ir", "2b", 0, 0.4988, 0.5], ["O", "4c", 0.2255, 0.6638, 0.734], ["O", "4c", 0.2426, 0.4895, 0.2731], ["O", "4c", 0.2482, 0.8392, 0.2692]], "relaxed_in": "r²SCAN", "starting_structure": "a calculated one from the Open Quantum Materials Database"}, "ground_state": {"method": "r²SCAN", "program": "dft", "energy_above_hull_meV_per_atom": 25, "magnetic_order": "antiferromagnetic"}, "notes_on_the_results": {"notes": ["The parameters are for atoms at rest. Velocities are for the γ ray of 73 keV. The splitting has the sign of eQVzz, for the ground level's tabulated quadrupole moment Q of +751 mb (Stone, IAEA, INDC(NDS)-0833, 2021).", "At Ir the calculation gives a contact hyperfine field of size 60.8 T.", "By Löwdin's projections in the DFT code, Ir's d orbitals hold 6.80 electrons, and dxy + dx²−y² − (dxz + dyz)/2 − dz² is +0.40, with z along the axis of Vzz. These counts move charge from anions to cations, so they compare only between sites with like neighbours, and to about 0.03 electron. A positive imbalance makes Vzz more positive, but uneven p orbitals, which aren't counted, often outweigh it.", "The isomer shift is against Ir metal, from the density at the nucleus by a straight line that is fitted to the measured shifts of 7 sites. So few sites make the known error itself unsure, and five of them are complex ions, which we calculated in salts of our own choice.", "The remaining notes are on the crystal's structure and ground state.", "Without a U, the gap in r²SCAN of a compound with moments on an open d shell can be several times too narrow.", "By the formula's charges, its Ir has four 5d electrons, and in an octahedron spin–orbit coupling usually leaves such an ion with no moment (J = 0). So the real crystal may well have no moments on Ir, and no order of them. In our tests K₂OsBr₆ and Ba₂YIrO₆ kept their moments even with the coupling, though both are really non-magnetic (Warzanowski et al., doi:10.1103/PhysRevB.108.125120, 2023; and Hammerath et al., arXiv:1707.06027, 2017)."]}, "run_times": {"this_property": ["r²SCAN single point with electric field gradients (24 atoms, 500 k-points, spin-polarised): 48 s on 16 vCPUs (Intel Xeon).", "r²SCAN single point (24 atoms, 500 k-points, spin-polarised): 62 s on 16 vCPUs (Intel Xeon).", "Together these used 29 vCPU-minutes."]}}